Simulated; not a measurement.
{"formula": "Nb2SnC", "space_group": "P6_3/mmc", "property": "relaxed structure and ground state", "method": {"name": "B3LYP", "program": "dft", "in_general": "The crystal is relaxed with density functional theory in a plane-wave PAW code, using B3LYP, a hybrid functional that was fitted to molecules, with a fifth of exact exchange, with spin. DFT starts from a learned potential's guess (PET-MAD or PET-OMat) where that lies near the starting structure, and from the starting structure too where the guess goes far. A few collinear magnetic orders are tried wherever a moment survives, and the relaxation keeps the starting symmetry unless such an order lowers it. All this is at 0 K, for perfectly ordered crystals, without zero-point energy, spin–orbit coupling, a Hubbard U or long-range dispersion forces. Here r²SCAN relaxes each crystal first and searches its magnetic orders. B3LYP then relaxes it again on a coarser k-mesh, and its energy is corrected to the usual mesh by the change that r²SCAN shows between the two. In HSE06, where we tested it, that leaves an error of about 2 meV per atom in an insulator, and up to 20 in a metal. Where both functionals give a crystal no moments and a gap of over 0.15 eV, and r²SCAN shows that the coarser mesh displaces its structure, that is corrected in the same way."}, "notes": ["B3LYP began from r²SCAN's result, and ran on a coarser k-mesh. Its energy is corrected to the usual mesh by the change that r²SCAN shows between the two, which in a metal leaves it uncertain by 5 to 20 meV per atom."], "structure": {"cell": {"a": 3.299, "c": 13.796}, "sites": [["Nb", "4f", "1/3", "2/3", 0.5819], ["Sn", "2c", "1/3", "2/3", 0.25], ["C", "2a", 0, 0, 0]], "relaxed_in": "B3LYP", "starting_structure": "a calculated one from the Materials Project", "before_relaxation": {"space_group": "P6_3/mmc", "cell": {"a": 3.283, "c": 13.769}, "sites": [["Nb", "4f", "1/3", "2/3", 0.5833], ["Sn", "2c", "1/3", "2/3", 0.25], ["C", "2a", 0, 0, 0]]}}, "values": {"volume_Å3_per_atom": 16.25, "density_g_per_cm3": 8.09, "formation_energy_eV_per_atom": -0.397, "band_gap_eV": 0.0, "magnetic_order": "none"}, "notes_on_the_results": {"notes": ["Relaxed Nb₂SnC: space group P6_3/mmc, 8 atoms in the primitive cell, 16.25 Å³ per atom, 8.09 g/cm³", "Neighbours: Nb has 3 C at 2.21 Å, 9 Nb (3 at 2.96 and 6 at 3.30 Å) and 3 Sn at 3.00 Å. Sn has 6 Nb at 3.00 Å and 6 Sn at 3.30 Å [anticuboctahedron]. C has 6 Nb at 2.21 Å [CNb₆ octahedron, angles 84 to 96°].", "Formation energy: −0.397 eV per atom, from bcc Nb (space group Im-3m), grey Sn (space group Fd-3m) and graphite (space group P6_3/mmc).", "Magnetism: no moments. No lower state with moments came from a search in r²SCAN, or from a start with high spins in B3LYP.", "r²SCAN had relaxed the crystal to 15.91 Å³ per atom.", "Band gap (B3LYP): none, so it is a metal."]}, "run_times": {"this_calculation": ["r²SCAN single point, 7 runs (8 atoms): from 3 s (128 k-points) to 21 s (900 k-points) on 4 vCPUs, summing to 62 s.", "r²SCAN relaxation, 2 runs (8 atoms, 4 steps): 15 s (432 k-points) and 22 s (900 k-points) on 4 vCPUs (Intel Xeon Platinum 8488C).", "B3LYP single point, 3 runs (8 atoms, 128 k-points): from 43 s to 82 s (spin-polarised) on 16 vCPUs (AMD EPYC), summing to 2.9 min.", "B3LYP relaxation (8 atoms, 128 k-points, 5 steps): 95 s on 16 vCPUs (AMD EPYC).", "Together these used 79 vCPU-minutes."]}}